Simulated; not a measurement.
{"formula": "Sc3CrMn8", "space_group": "P1", "property": "relaxed structure and formation energy", "method": {"name": "r²SCAN", "program": "dft", "known_error": "On magnetic metals in our tests, it missed measured formation enthalpies by 0.08 eV per atom and volumes by 2% on average. Its competing phases and elements may have used any of our builds. Put on one zero, their energies agreed within 0.13 meV per atom in nine of ten, but about one magnetic run in fifty ended in another state."}, "notes": ["A learned potential took the relaxation's first steps, and DFT finished it. No distortion of lower symmetry was looked for, except any that an order of spins or orbitals brings, so the crystal may be unstable against one.", "The hull is built from a list of measured and predicted phases of these elements, in the same method. Most of those were relaxed by a learned potential and then loosely by DFT, which in a few left the potential's cell as it was.", "In our tests the cohesive energies of 22 transition metals missed by 0.4 eV per atom on average, and a compound carries its elements' errors in proportion.", "The states at the Fermi level are averaged over about 0.1 eV.", "A label such as Sc1 counts that element's sites, in the structure's order.", "Our list of phases has no other structure of this formula, so none was compared.", "r²SCAN puts the magnetic metals Cr, Fe and Co too low in energy beside many of their compounds, so one that has been made can seem unstable, most of all where that element is among its competing phases. In our tests, the formation energies of CoSb, Co₂P, Zr₂Co, HfCo₂, FeGe, FeSi and Cr₃Si lay about 0.1 to 0.2 eV per atom above measured ones, but those of Pt's alloys with Cr or Fe (CrPt₃, FePt, FePt₃ and Fe₃Pt) lay about as far below.", "A non-collinear magnetic order, of which none was calculated, may be lower.", "r²SCAN can give a metal moments that are too large, or that the real one lacks, and can choose the wrong order.", "r²SCAN's large moments on Mn made several metals' volumes over 5% too large in our tests."], "values": {"formation_energy_eV_per_atom": -0.051, "energy_above_hull_meV_per_atom": 58, "cohesive_energy_eV_per_atom": 3.5, "band_gap_eV": 0.0, "states_at_fermi_level_per_eV_per_atom": 0.69, "unenhanced_sommerfeld_coefficient_mJ_per_K2_per_mol_of_atoms": 1.63, "density_g_per_cm3": 5.18, "volume_Å3_per_atom": 16.73, "magnetic_order": "antiferromagnetic", "kind_of_order_is_decided_in_this_method": true, "net_moment_μB_per_formula_unit": 0.0, "dimensions_of_bonding": 3, "is_polar": true, "nearest_neighbours_Å": {"Mn–Mn": 2.48, "Sc–Mn": 2.91, "Cr–Mn": 2.94}, "neighbours": {"Sc1": "12 Mn at 2.94 to 3.17 Å, 3 Cr (1 at 3.10, 1 at 3.11 and 1 at 3.24 Å) and 1 Sc at 3.23 Å", "Sc2": "12 Mn at 2.91 to 3.20 Å, 1 Cr at 3.21 Å and 3 Sc (1 at 3.22, 1 at 3.23 and 1 at 3.24 Å)", "Sc3": "12 Mn at 2.98 to 3.14 Å and 4 Sc (1 at 3.22, 2 at 3.23 and 1 at 3.24 Å)", "Cr": "12 Mn at 2.94 to 3.31 Å and 4 Sc at 3.10 to 3.24 Å", "Mn1": "6 Mn at 2.54 to 2.71 Å, 4 Sc at 2.91 to 3.11 Å and 2 Cr at 2.94 and 3.31 Å [icosahedron]", "Mn2, Mn4 and Mn6": "6 Mn at 2.53 to 2.70 Å, 1 Cr at 2.94 to 2.99 Å and 5 Sc at 2.97 to 3.18 Å [icosahedron]", "Mn3 and Mn5": "6 Mn at 2.48 to 2.71 Å, 2 Cr at 2.94 to 3.22 Å and 4 Sc at 2.94 to 3.20 Å [icosahedron]", "Mn7": "6 Mn at 2.54 to 2.71 Å and 6 Sc at 2.98 to 3.15 Å [icosahedron]", "Mn8": "6 Mn at 2.48 to 2.71 Å, 3 Sc (1 at 2.97, 1 at 3.02 and 1 at 3.17 Å) and 3 Cr (1 at 2.98, 1 at 3.00 and 1 at 3.16 Å) [icosahedron]"}, "lowest_mixture_of_other_formulas": [{"formula": "ScMn2", "space_group": "Fd-3m", "share_of_atoms": 0.477, "formation_energy_eV_per_atom": -0.138, "structure_is_by_analogy": true}, {"formula": "Sc6Mn23", "space_group": "Fm-3m", "share_of_atoms": 0.439, "formation_energy_eV_per_atom": -0.098, "structure_is_by_analogy": true}, {"formula": "Cr", "share_of_atoms": 0.083}], "energy_above_that_mixture_meV_per_atom": 58}, "structure": {"cell": {"a": 5.2, "b": 5.221, "c": 9.002, "alpha": 89.89, "beta": 73.26, "gamma": 60.46}, "sites": [["Sc", "1a", 0, 0, 0], ["Sc", "1a", 0.0102, 0.4885, 0.4849], ["Sc", "1a", 0.252, 0.868, 0.6202], ["Cr", "1a", 0.2743, 0.3792, 0.1075], ["Mn", "1a", 0.1213, 0.9122, 0.3088], ["Mn", "1a", 0.1285, 0.4257, 0.8103], ["Mn", "1a", 0.6056, 0.9566, 0.296], ["Mn", "1a", 0.6091, 0.9313, 0.812], ["Mn", "1a", 0.6199, 0.4374, 0.3088], ["Mn", "1a", 0.6243, 0.4386, 0.802], ["Mn", "1a", 0.6456, 0.1754, 0.5564], ["Mn", "1a", 0.6549, 0.6747, 0.0581]], "relaxed_in": "r²SCAN", "before_relaxation": {"source": "a calculated one from the Alexandria database", "space_group": "R3m", "cell": {"a": 4.83, "c": 23.851}, "sites": [["Sc", "3a", 0, 0, 0], ["Sc", "3a", 0, 0, 0.1268], ["Sc", "3a", 0, 0, 0.504], ["Cr", "3a", 0, 0, 0.6272], ["Mn", "3a", 0, 0, 0.3135], ["Mn", "3a", 0, 0, 0.8135], ["Mn", "9b", 0.1654, 0.8346, 0.8996], ["Mn", "9b", 0.1673, 0.8327, 0.3952]]}}, "notes_on_the_results": {"notes": ["The crystal's relaxation began in space group R3m with 12 atoms in the primitive cell, and didn't keep that symmetry.", "The formation energy is relative to hcp Sc (ferromagnetic in r²SCAN, unlike the real metal; the moments lower that metal by about 40 meV per Sc atom), antiferromagnetic bcc Cr and antiferromagnetic δ-Mn (lower in r²SCAN than its usual form)."]}, "run_times": {"relaxation_and_ground_state": ["The learned potential PET-OMat, first guess at the structure, which DFT may not use (12 atoms): 10 s on 4 vCPUs (AMD EPYC).", "r²SCAN single point, 3 runs (12 atoms, spin-polarised): from 2.1 min (256 k-points, light settings) to 4.4 min (64 k-points) on 4 vCPUs (Intel Xeon), summing to 11 min.", "r²SCAN relaxation, 11 runs (spin-polarised): from 15 s (12 atoms, 196 k-points, 4 steps) to 1.7 min (24 atoms, 96 k-points, 8 steps) on 16 vCPUs, summing to 12 min.", "r²SCAN single point, 28 runs (12 atoms, 256 k-points, spin-polarised, light settings): 38 to 60 s each on 4 vCPUs (Intel Xeon), summing to 23 min.", "r²SCAN single point, 73 runs (spin-polarised): from 13 s (24 atoms, 128 k-points, light settings) to 2.6 min (24 atoms, 240 k-points) on 16 vCPUs, summing to 40 min.", "r²SCAN single point with band energies, 2 runs (24 atoms, 240 k-points, spin-polarised): 5.0 min (bands at 171 k-points) and 5.7 min (bands at 172 k-points) on 16 vCPUs (Intel Xeon).", "Together these used 19 vCPU-hours."]}}